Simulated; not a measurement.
{"formula": "PaPdPN", "space_group": "P4/nmm", "property": "orbital make-up of the electronic states", "method": {"name": "r²SCAN, with Löwdin's projections of the states", "program": "our DFT code", "known_error": "In our tests on 61 crystals, our DFT code and VASP agreed within 0.05 eV on a centre and 1 point on a share nine times in ten, but another choice of orbitals often changes a share by 10 to 60% of itself, and typically moves a centre by 0.1 eV, or by 0.3 for an early metal's d and 0.7 for a metal's p."}, "notes": ["Our DFT code projects the states on free atoms' orbitals, made orthogonal by Löwdin's method, and our own script averages over energy, so counts and shares are approximate.", "A shell's centre is the mean energy of the middle 80% of its filled states, over all its element's atoms, and its marks are the means around their 10% and 90% points. Its count includes its share of the bonds, so a formally empty shell has one too.", "What a shell has below the lowest energy that is counted, as in the 2s bands of N, O and F, is left out, so its count can be short.", "Energies are from the Fermi level, and states are counted down to −12 eV. A shell may have gaps between its marks, so its centre is a mean and needn't be a level. Weight in a distant band can pull a mark far out, and the centre too.", "In reality the 5f states of Pa are much changed by spin–orbit coupling and by correlation, which are left out, so their figures are only a rough guide.", "Densities of states are of both spins, and are converged to about 5%, except beside narrow peaks and in dips. Those at the Fermi level are averaged over about 0.1 eV, so beside a steep edge they take in its tail.", "The rest of the states lies in shells that aren't named, such as most elements' outer s, or in no orbital, as between the atoms. Most metals' empty p shells aren't projected on, so their neighbours' counts and shares take in part of that weight.", "The d shell of Pa is wide enough to take in part of the neighbours' states, so its weight in the filled states and at the Fermi level can be too high.", "The remaining notes are on the crystal's structure and ground state.", "Few compounds of Pa have been made, so a missing competing phase is likelier than usual.", "DFT can miss strong correlation in the 5f bands of protactinium, so the real states at the Fermi level may be quite different."], "caution": "The crystal's structure or ground state is in some doubt; see the notes after the results.", "values": {"filled_shells": {"Pa 6d": {"electrons_per_atom": 2.2, "centre_eV": -4.25, "lower_mark_eV": -7.8, "upper_mark_eV": -1.0}, "Pa 5f": {"electrons_per_atom": 1.6, "centre_eV": -2.17, "lower_mark_eV": -4.5, "upper_mark_eV": -0.2}, "Pd 4d": {"electrons_per_atom": 9.2, "centre_eV": -3.76, "lower_mark_eV": -5.9, "upper_mark_eV": -1.3}, "P 3p": {"electrons_per_atom": 3.5, "centre_eV": -3.79, "lower_mark_eV": -6.1, "upper_mark_eV": -0.4}, "N 2p": {"electrons_per_atom": 3.6, "centre_eV": -3.8, "lower_mark_eV": -5.3, "upper_mark_eV": -2.4}}, "states_at_the_fermi_level_per_eV_per_atom": 0.96, "mean_states_per_eV_per_atom_in_ranges_from_the_fermi_level": {"−1.5 to 0 eV": 0.48, "−0.3 to 0 eV": 0.88, "0 to 0.3 eV": 0.7, "0 to 1.5 eV": 1.17}, "shares_at_the_fermi_level_percent": {"Pa 5f": 30, "Pd 4d": 27, "P 3p": 27, "Pa 6d": 10, "N 2p": 2, "the rest": 4}, "states_at_the_fermi_level_per_eV_per_atom_of_its_element": {"Pa 6d": 0.37, "Pa 5f": 1.16, "Pd 4d": 1.04, "P 3p": 1.02, "N 2p": 0.08}}, "structure": {"origin_choice": 2, "cell": {"a": 3.925, "c": 8.118}, "sites": [["Pa", "2c", 0.25, 0.25, 0.3539], ["Pd", "2a", 0.75, 0.25, 0], ["P", "2c", 0.25, 0.25, 0.8222], ["N", "2b", 0.75, 0.25, 0.5]], "relaxed_in": "r²SCAN", "starting_structure": "a calculated one from the Alexandria database"}, "ground_state": {"method": "r²SCAN", "program": "our DFT code", "energy_above_hull_meV_per_atom": 3, "magnetic_order": "antiferromagnetic", "kind_of_order_is_decided_in_this_method": false}, "notes_on_the_results": {"notes": ["Within 1.5 eV of the Fermi level the density of states, per eV and atom and averaged over about 0.1 eV, is highest (2.80) at +1.45 eV. Within 1.5 eV of the Fermi level it is lowest (0.085) at +0.55 eV.", "The remaining notes are on the crystal's structure and ground state.", "The magnetic order is undecided, since the lowest states are too close to rank with confidence. DFT often gives a metal weak moments that the real one lacks, so this one's may not be real."]}, "run_times": {"this_property": ["Our DFT code, r²SCAN single point with density of states (16 atoms, 243 k-points, 1,156-point k-mesh for the density of states, spin-polarised): 42 s on 16 vCPUs (Intel Xeon)."]}}